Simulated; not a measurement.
{"kind": "a ferroelectric domain wall in a random alloy", "material": "Al₀.₇₉₆B₀.₂₀₄N", "phase": "wurtzite (P6₃mc), whose non-polar parent has flat hexagonal layers. That phase is assumed, and needn't be the stable one, nor switch in practice", "condition": "on its own relaxed lattice", "wall": "180° wall on (21-30), an IDB* with a kink every 2½ cells, whose step moves those kinks", "method": "Plane-wave PAW DFT at 0 K, with no applied field and no zero-point energy, in the DFT code, whose builds are named with the runs below. The main method is r²SCAN+rVV10, on whose forces the structures were relaxed. The periodic cell has 216 sites and two walls, and is 27 Å long. It holds one random arrangement (number 3), with the guests spread evenly over the planes, and its lattice is the single domain's, relaxed in the host's shape. The wall's energy is the mean of four walls, from two cells in which the domains have changed places, so that the alloy's local preference for either domain cancels. One wall was then put at four places, 1.0 Å apart, which climbing elastic bands join. The learned potential PET-MAD proposed starts and steps. It relaxed 6 shaken copies of each single domain, 11 of each place of the wall and several starting paths for each band, and DFT tried the lowest. A copy of a single domain in which a row had reversed wasn't counted, though in a rich alloy one can be lower. The values in r²SCAN, PBEsol, LDA and HSE06 are single points on the main method's structures, stretched as each one's lattice of the pure host is, which tend to agree better than separate relaxations would. In a rich alloy the pure host's stretch leaves the other methods under stress. The DFT code's energies are on a shifted 2×2×1 k-mesh, at a cutoff of 540 eV (510 in HSE06). Its search for lower electronic states was on for each of those points, which were closed shells, without spin. Each step reverses only two columns, so its barrier goes by the few cations in those, and no mean is given.", "numerical_checks": "One arrangement in a small cell is only a sample. Along one series of AlScN the wall's energy strayed from a smooth trend by up to about 20%. Barriers hold only for the cell that is named, since in AlN eight lone defects' effects on one changed by 100% of their mean size, on average, in a cell of twice the area.", "series": ["The 180° wall on (21-30), an IDB* with a kink every 2½ cells, whose step moves those kinks, in AlN alloyed with B, in arrangement 3, changing the share of its Al that is replaced", "The 180° wall on (21-30), an IDB* with a kink every 2½ cells, whose step moves those kinks, in AlN with about 21% of its Al replaced, in arrangement 3, changing the guests"], "lab_check": "No measured barrier or binding energy was found, nor any directly measured wall energy, so those are unchecked. The main method met five of six marks on walls' structure and gap, which were set beforehand. At GaN's (10-10) wall one domain's Ga layers lie 7.5 pm along c from the other's N layers, against a measured 8 ± 1 (7% less), and the wall expands by 4.7 pm, against 0 ± 4, which is the miss (1.7% of the planes' spacing; Labat et al., doi:10.1021/acsnano.5b03857). That plane is lower than (11-20), as is seen. The gap there is unchanged within 0.4%, where luminescence suggests a fall of 0.55% (arXiv:1607.04036). That met its mark only barely, so small changes of a gap shouldn't be trusted. In GaN with 31% Sc, the steps between facing columns are 2% larger for the metals, and 15% smaller for N, than those imaged in a film that its authors modelled at that share (arXiv:2312.08645).", "wall_energy_mJ_per_m2": {"r²SCAN+rVV10": 295, "r²SCAN": 273, "PBEsol": 303, "LDA": 330, "HSE06": 283}, "agreement": "The methods agree on the sign of the wall's energy, and span 17% of the largest value.", "frame": "The wall lies in the xy plane, with the domain A above it and B below, and a step moves it upwards, so that B grows. From the non-polar parent, A's cations are shifted against its anions towards +x, and B's towards −x, and at a 90° wall both towards +z as well. A row is a line of atoms along x.", "steps": [{"band": 1, "cations_in_the_rows_that_reverse": {"Al": 3, "B": 1}, "barrier_upwards_and_downwards_eV": {"r²SCAN+rVV10": [0.272, 0.674], "r²SCAN": [0.246, 0.664], "PBEsol": [0.291, 0.645], "LDA": [0.333, 0.689], "HSE06": [0.253, 0.686]}}, {"band": 2, "cations_in_the_rows_that_reverse": {"Al": 3, "B": 1}, "barrier_upwards_and_downwards_eV": {"r²SCAN+rVV10": [0.78, 0.87], "r²SCAN": [0.808, 0.829], "PBEsol": [0.728, 0.95], "LDA": [0.742, 1.032], "HSE06": [0.825, 0.913]}}, {"band": 3, "cations_in_the_rows_that_reverse": {"B": 1, "Al": 3}, "barrier_upwards_and_downwards_eV": {"r²SCAN+rVV10": [0.991, 0.763], "r²SCAN": [0.934, 0.76], "PBEsol": [1.069, 0.73], "LDA": [1.16, 0.761], "HSE06": [1.011, 0.767]}}], "in_r²SCAN+rVV10": {"lattice_Å": {"a": 3.0, "c": 4.818}, "shift_between_the_domains_as_a_share_of_the_pure_host's": 0.98, "wall's_area_in_the_cell_Å2": 76.5, "pure_host's_wall_energy_mJ_per_m2": 292, "bonds_and_charges": {"about": "An ion's neighbours are the counter-ions within 1.27 times the mean of its three shortest bonds.", "in_a_single_domain": {"B": {"ions_by_number_of_neighbours": {"3": 1, "4": 21}, "shortest_mean_longest_bond_Å": [1.535, 1.651, 1.85], "least_and_most_Bader_charge": [2.16, 2.22]}, "N": {"least_and_most_Bader_charge": [-2.51, -2.26]}, "Al": {"ions_by_number_of_neighbours": {"4": 86}, "shortest_mean_longest_bond_Å": [1.813, 1.877, 1.98], "least_and_most_Bader_charge": [2.48, 2.51]}}, "within_2.9_Å_of_the_walls": {"B": {"ions_by_number_of_neighbours": {"3": 1, "4": 9}, "shortest_mean_longest_bond_Å": [1.5, 1.632, 1.868], "least_and_most_Bader_charge": [2.18, 2.24]}, "N": {"least_and_most_Bader_charge": [-2.51, -2.26]}, "Al": {"ions_by_number_of_neighbours": {"4": 38}, "shortest_mean_longest_bond_Å": [1.792, 1.871, 1.972], "least_and_most_Bader_charge": [2.49, 2.51]}}}}, "gap_on_the_k-mesh,_which_misses_Γ,_in_a_single_domain_and_with_the_walls_eV": {"r²SCAN+rVV10": [4.97, 4.27], "HSE06": [5.71, 5.03]}, "structure_in_r²SCAN+rVV10": {"about": "The atoms within 2.9 Å of the plane where the domains were joined, in Å.", "cell": [[9.636, 0.0, 0.0], [0.0, 7.938, 0.0], [0.112, 3.007, 26.669]], "atoms": ["B -0.456 2.218 -2.748", "N 2.482 2.036 -2.608", "Al 4.351 2.194 -2.586", "N 7.464 2.161 -2.838", "Al 1.935 3.789 -2.227", "N 0.039 3.708 -2.375", "Al 6.735 3.862 -2.373", "N 4.836 3.937 -2.107", "Al -0.422 7.329 -1.575", "N 2.377 7.522 -1.669", "Al 4.271 7.325 -1.638", "N 7.359 7.289 -1.664", "B 1.772 0.989 -1.801", "N 0.263 1.174 -1.607", "Al 6.812 1.082 -1.408", "N 4.949 1.035 -1.351", "Al -0.428 4.479 -0.707", "N 2.624 4.447 -0.598", "B 4.239 4.510 -0.643", "N 7.345 4.471 -0.764", "Al 2.001 6.203 -0.305", "N 0.142 6.174 -0.232", "Al 6.714 6.118 -0.386", "N 4.752 6.017 -0.382", "Al 0.421 1.676 0.287", "N 2.233 1.986 0.496", "Al 4.922 1.736 0.349", "N 6.859 1.660 0.350", "B 2.777 3.392 0.700", "N -0.329 3.294 0.683", "Al 7.453 3.322 0.686", "N 4.404 3.514 0.603", "B 0.350 6.829 1.322", "N 1.977 6.878 1.393", "Al 4.977 6.816 1.348", "N 6.842 6.771 1.336", "Al 2.519 0.666 1.744", "N -0.197 0.305 1.400", "Al 7.608 0.496 1.586", "N 4.398 0.588 1.707", "Al 0.381 3.948 2.217", "N 2.241 3.972 2.183", "Al 5.069 4.021 2.299", "N 6.956 3.970 2.342", "Al 2.654 5.753 2.677", "N -0.170 5.791 2.518", "Al 7.570 5.695 2.637", "N 4.505 5.722 2.718"]}, "run_times": ["r²SCAN+rVV10 relaxation of the unit cell, with starts or steps proposed by the learned potential PET-MAD, and its Berry phases (4 atoms): 26 s on 8 vCPUs (AMD EPYC).", "r²SCAN+rVV10 relaxations and elastic bands of a clean wall in the DFT code, with starts or steps proposed by the learned potential PET-MAD (108 atoms): 710 s on 8 vCPUs (AMD EPYC).", "r²SCAN+rVV10 single points, with a search for lower electronic states (108 atoms): 142 s on 8 vCPUs (AMD EPYC).", "r²SCAN+rVV10 relaxations of the alloy's two single domains, in the DFT code, with starts or steps proposed by the learned potential PET-MAD (216 atoms): 769 s on 16 vCPUs (Intel Xeon).", "r²SCAN+rVV10 relaxations of the alloy with the wall at one place, in the DFT code, with starts or steps proposed by the learned potential PET-MAD, 5 runs (216 atoms): 220 to 540 s each on 16 vCPUs (AMD EPYC, Intel Xeon).", "r²SCAN+rVV10 elastic bands of one step of the wall, in the DFT code, with starts or steps proposed by the learned potential PET-MAD, 3 runs (216 atoms): 1,120 to 3,070 s each on 16 vCPUs (AMD EPYC, Intel Xeon).", "r²SCAN+rVV10 single points, with a search for lower electronic states (216 atoms): 309 s on 16 vCPUs (AMD EPYC).", "r²SCAN relaxation of the unit cell, with starts or steps proposed by the learned potential PET-MAD, and its Berry phases (4 atoms): 22 s on 8 vCPUs (AMD EPYC).", "r²SCAN single points, with a search for lower electronic states (216 atoms): 294 s on 16 vCPUs (Intel Xeon).", "PBEsol relaxation of the unit cell, with starts or steps proposed by the learned potential PET-MAD, and its Berry phases (4 atoms): 20 s on 8 vCPUs (AMD EPYC).", "PBEsol single points, with a search for lower electronic states (216 atoms): 412 s on 16 vCPUs (Intel Xeon).", "LDA relaxation of the unit cell, with starts or steps proposed by the learned potential PET-MAD, and its Berry phases (4 atoms): 17 s on 8 vCPUs (AMD EPYC).", "LDA single points, with a search for lower electronic states (216 atoms): 241 s on 16 vCPUs (Intel Xeon).", "HSE06 relaxation of the unit cell, with starts or steps proposed by the learned potential PET-MAD (4 atoms): 19 s on 8 vCPUs (AMD EPYC).", "HSE06 single points, with a search for lower electronic states (216 atoms): 3,712 s on 16 vCPUs (AMD EPYC)."]}